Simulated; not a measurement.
{"material": "Au(111) on ZrN(110) (rock salt structure)", "family": "metal films on conducting carbides and nitrides", "design": {"metal": "Au(111)", "substrate": "ZrN(110)"}, "interface": "Au(111) on ZrN(110) (rock salt structure)", "metal_structure": "fcc", "model": "A clean film on a clean face, at 0 K. It is strained to a common cell with at least six of its atoms to a layer, and never to a smaller one or a multiple of that, even where the two lattices match, so it usually meets the face at many different sites. The work of adhesion is the work to part them, or twice the metal's surface energy if that is less. The contact angle follows from it by the Young–Dupré equation.", "method": "r²SCAN+rVV10 with PAW at 450 eV, in the DFT code. The learned potential PET-MAD searched for the face's reconstruction and the film's placing, and DFT relaxed the lowest that it found, with the ceramic's lower half held and the film's outer layers rigid. There is no dipole correction. Each material's crystal and surface energy, and an insulator's band edges, were calculated once beforehand, and aren't among this design's timed runs.", "check_against_measurements": {"summary": "The work of adhesion was compared with published wetting, mostly read at second hand (Samsonov 1980, Xiao 1996, Nicholas 1998, Frage 2002, and others). Nearly all is of liquid drops, whose works were divided by 0.78, the median ratio of the liquids' measured tensions to the calculated surface energies. Only six pairs on these crystals were scored, too few for a verdict. Changes between Ag, Cu, Co and Ni on TiN were 0.89 J/m² off, against 1.68 for predicting none. The one change of substrate was 2.7 J/m² off, against a single doubtful angle for Co on ZrN, so the least change is supported only for a change of metal. On TiN and TiC, Ag, Cu, Co and Sn came out 0.5 to 1.2 J/m² too high. Pairs that reacted in the laboratory or were disputed were left out, though some are allowed here, such as Co on TiC. The angle was not scored, and the height is unchecked. Those six are all on the rock salt structure. Two that were found later, Cu on Mo₂C and Ag on Ti₂SnC, were missed by 0.1 and 0.2 J/m². The second was calculated to wet fully, so its value is just twice silver's surface energy. The other structures are unchecked, as are films of Sb, Bi and compounds.", "properties": {"work of adhesion": {"bar": "missed, with an error in a change of 1.30 J/m² where at most 0.45 was allowed, on 4 independent changes where 8 were needed", "least_change_taken_as_resolved": "1.5 J/m²"}}}, "caution": "Some of these results are doubtful; see the notes after them.", "work_of_adhesion_J_per_m2": 2.45, "work_to_part_J_per_m2": 2.88, "work_to_part_before_sides_relax_J_per_m2": 3.16, "work_to_part_by_PET_MAD_J_per_m2": 2.34, "given_back_as_sides_relax_J_per_m2": {"film": 0.12, "ceramic": 0.17}, "contact_angle_degrees": 0, "metal_surface_energy_J_per_m2": 1.22, "ceramic_surface_energy_mean_of_both_faces_J_per_m2": 3.06, "first_layer_above_highest_ceramic_atom_angstrom": 2.3, "first_layer_to_nearest_ceramic_atom": {"Au–Zr": {"least_angstrom": 2.83, "mean_angstrom": 3.03, "film_atoms": 10, "film_atoms_near_the_least": 6, "near_means_within_angstrom": 0.35}, "Au–N": {"least_angstrom": 2.46, "mean_angstrom": 3.15, "film_atoms": 10, "film_atoms_near_the_least": 5, "near_means_within_angstrom": 0.35}}, "in_the_top_angstrom_of_a_cell_of_the_bare_face": "1 N and 1 Zr", "area_angstrom2": 74.1, "film_principal_strains": [0.0565, -0.0369], "angle_as_laid_between_film_shortest_in_plane_bond_and_face_shortest_repeat_degrees": 8.9, "k_mesh": [5, 2, 1], "structure_relaxed_by_PET_MAD": {"cell_angstrom": [[3.237, 4.577, 0.0], [-9.71, 9.154, 0.0], [0.0, 0.0, 28.585]], "elements": ["Zr", "Zr", "Zr", "Zr", "Zr", "N", "N", "N", "N", "N", "Zr", "Zr", "Zr", "Zr", "Zr", "N", "N", "N", "N", "N", "Zr", "Zr", "Zr", "Zr", "Zr", "N", "N", "N", "N", "N", "Zr", "Zr", "Zr", "Zr", "Zr", "N", "N", "N", "N", "N", "Zr", "Zr", "Zr", "Zr", "Zr", "N", "N", "N", "N", "N", "Zr", "Zr", "Zr", "Zr", "Zr", "N", "N", "N", "N", "N", "Au", "Au", "Au", "Au", "Au", "Au", "Au", "Au", "Au", "Au", "Au", "Au", "Au", "Au", "Au", "Au", "Au", "Au", "Au", "Au", "Au", "Au", "Au", "Au", "Au", "Au", "Au", "Au", "Au", "Au", "Au", "Au", "Au", "Au", "Au", "Au", "Au", "Au", "Au", "Au"], "positions_angstrom": [[-4.854, 11.445, 5.529], [-1.617, 6.868, 5.529], [-4.854, 6.868, 5.529], [1.619, 2.29, 5.529], [-1.617, 2.29, 5.529], [-4.854, 9.155, 5.5], [-1.617, 4.578, 5.5], [-4.854, 4.578, 5.5], [-8.091, 9.155, 5.5], [1.619, 4.578, 5.5], [-6.472, 9.156, 6.931], [-3.235, 4.578, 6.931], [-3.235, 9.156, 6.931], [-9.708, 9.156, 6.931], [0.001, 4.578, 6.931], [-6.472, 11.444, 6.994], [-3.236, 6.867, 6.994], [-6.472, 6.867, 6.994], [0.001, 2.29, 6.994], [0.001, 6.867, 6.994], [-4.855, 11.443, 8.634], [-1.618, 6.866, 8.634], [-4.855, 6.866, 8.634], [1.618, 2.289, 8.634], [-1.618, 2.289, 8.634], [-4.855, 9.154, 8.634], [-1.618, 4.577, 8.634], [-4.855, 4.577, 8.634], [-8.091, 9.154, 8.634], [1.618, 4.577, 8.634], [-6.477, 9.156, 10.289], [-3.238, 4.58, 10.281], [-3.24, 9.158, 10.284], [-0.002, 0.001, 10.288], [-0.001, 4.579, 10.284], [-6.474, 11.444, 10.257], [-3.238, 6.868, 10.251], [-6.476, 6.868, 10.255], [0.002, 2.289, 10.253], [0.002, 6.867, 10.249], [-4.863, 11.444, 11.957], [-1.619, 6.869, 11.941], [-4.86, 6.869, 11.947], [-8.095, 11.443, 11.958], [-1.617, 2.29, 11.947], [-4.862, 9.154, 11.976], [-1.616, 4.578, 11.964], [-4.856, 4.578, 11.967], [-8.095, 9.153, 11.979], [1.618, 4.577, 11.972], [-6.481, 9.154, 13.558], [-3.234, 4.576, 13.524], [-3.24, 9.155, 13.534], [-0.008, 0.002, 13.551], [-0.002, 4.583, 13.533], [-6.477, 11.44, 13.346], [-3.232, 6.868, 13.327], [-6.472, 6.862, 13.338], [-0.003, 2.292, 13.339], [0.001, 6.873, 13.33], [0.021, 11.478, 15.783], [-1.592, 9.19, 15.891], [-3.248, 11.446, 15.833], [-1.614, 13.726, 15.914], [-4.892, 13.719, 15.929], [-8.119, 13.753, 15.918], [-3.275, 16.007, 15.873], [-6.499, 16.043, 15.867], [0.029, 6.926, 15.831], [1.636, 9.218, 15.909], [1.684, 11.363, 18.249], [0.049, 9.08, 18.326], [-2.877, 9.618, 18.341], [-1.175, 11.857, 18.287], [-4.007, 12.404, 18.342], [-6.904, 12.882, 18.337], [-2.483, 14.748, 18.362], [-5.346, 15.201, 18.336], [-8.298, 15.568, 18.293], [-6.651, 17.838, 18.333], [-0.173, 5.838, 20.718], [1.446, 8.127, 20.718], [-1.467, 8.585, 20.718], [0.151, 10.873, 20.718], [-2.762, 11.331, 20.718], [-5.675, 11.789, 20.718], [-1.144, 13.62, 20.718], [-4.056, 14.077, 20.718], [-6.969, 14.535, 20.718], [-5.351, 16.824, 20.718], [0.259, 12.552, 23.085], [-1.359, 10.263, 23.085], [-4.272, 10.721, 23.085], [-2.654, 13.009, 23.085], [-5.567, 13.467, 23.085], [-8.48, 13.925, 23.085], [-3.949, 15.756, 23.085], [-6.862, 16.213, 23.085], [-0.065, 7.517, 23.085], [1.554, 9.805, 23.085]]}, "structure_relaxed_by_DFT": {"cell_angstrom": [[3.237, 4.577, 0.0], [-9.71, 9.154, 0.0], [0.0, 0.0, 28.585]], "elements": ["Zr", "Zr", "Zr", "Zr", "Zr", "N", "N", "N", "N", "N", "Zr", "Zr", "Zr", "Zr", "Zr", "N", "N", "N", "N", "N", "Zr", "Zr", "Zr", "Zr", "Zr", "N", "N", "N", "N", "N", "Zr", "Zr", "Zr", "Zr", "Zr", "N", "N", "N", "N", "N", "Zr", "Zr", "Zr", "Zr", "Zr", "N", "N", "N", "N", "N", "Zr", "Zr", "Zr", "Zr", "Zr", "N", "N", "N", "N", "N", "Au", "Au", "Au", "Au", "Au", "Au", "Au", "Au", "Au", "Au", "Au", "Au", "Au", "Au", "Au", "Au", "Au", "Au", "Au", "Au", "Au", "Au", "Au", "Au", "Au", "Au", "Au", "Au", "Au", "Au", "Au", "Au", "Au", "Au", "Au", "Au", "Au", "Au", "Au", "Au"], "positions_angstrom": [[-4.854, 11.445, 5.529], [-1.617, 6.868, 5.529], [-4.854, 6.868, 5.529], [1.619, 2.29, 5.529], [-1.617, 2.29, 5.529], [-4.854, 9.155, 5.5], [-1.617, 4.578, 5.5], [-4.854, 4.578, 5.5], [-8.091, 9.155, 5.5], [1.619, 4.578, 5.5], [-6.472, 9.156, 6.931], [-3.235, 4.578, 6.931], [-3.235, 9.156, 6.931], [-9.708, 9.156, 6.931], [0.001, 4.578, 6.931], [-6.472, 11.444, 6.994], [-3.236, 6.867, 6.994], [-6.472, 6.867, 6.994], [0.001, 2.29, 6.994], [0.001, 6.867, 6.994], [-4.855, 11.443, 8.634], [-1.618, 6.866, 8.634], [-4.855, 6.866, 8.634], [1.618, 2.289, 8.634], [-1.618, 2.289, 8.634], [-4.855, 9.154, 8.634], [-1.618, 4.577, 8.634], [-4.855, 4.577, 8.634], [-8.091, 9.154, 8.634], [1.618, 4.577, 8.634], [-6.471, 9.152, 10.29], [-3.234, 4.575, 10.281], [-3.235, 9.154, 10.285], [0.002, -0.004, 10.289], [0.002, 4.573, 10.284], [-6.471, 11.44, 10.245], [-3.236, 6.864, 10.24], [-6.473, 6.865, 10.245], [0.004, 2.284, 10.241], [0.003, 6.863, 10.238], [-4.853, 11.439, 11.936], [-1.613, 6.862, 11.919], [-4.85, 6.865, 11.928], [-8.088, 11.437, 11.933], [-1.612, 2.282, 11.922], [-4.853, 9.151, 11.935], [-1.611, 4.572, 11.919], [-4.85, 4.574, 11.923], [-8.088, 9.149, 11.938], [1.623, 4.57, 11.928], [-6.47, 9.152, 13.549], [-3.225, 4.565, 13.51], [-3.227, 9.154, 13.529], [-0.001, -0.001, 13.541], [0.004, 4.571, 13.524], [-6.472, 11.433, 13.31], [-3.227, 6.863, 13.297], [-6.466, 6.858, 13.305], [0.0, 2.281, 13.304], [0.004, 6.861, 13.295], [0.072, 11.457, 15.753], [-1.552, 9.169, 15.873], [-3.216, 11.412, 15.82], [-1.586, 13.694, 15.893], [-4.878, 13.688, 15.907], [-8.118, 13.712, 15.902], [-3.261, 15.976, 15.852], [-6.5, 16.004, 15.843], [0.024, 6.866, 15.795], [1.626, 9.16, 15.891], [1.672, 11.388, 18.188], [0.043, 9.105, 18.282], [-2.886, 9.606, 18.279], [-1.217, 11.862, 18.22], [-4.041, 12.407, 18.3], [-6.912, 12.882, 18.291], [-2.479, 14.726, 18.308], [-5.338, 15.197, 18.28], [-8.288, 15.587, 18.234], [-6.649, 17.861, 18.282], [-0.192, 5.852, 20.596], [1.426, 8.14, 20.596], [-1.487, 8.598, 20.596], [0.131, 10.887, 20.596], [-2.782, 11.344, 20.596], [-5.694, 11.802, 20.596], [-1.163, 13.633, 20.596], [-4.076, 14.091, 20.596], [-6.989, 14.548, 20.596], [-5.371, 16.837, 20.596], [0.239, 12.565, 22.964], [-1.379, 10.276, 22.964], [-4.292, 10.734, 22.964], [-2.674, 13.023, 22.964], [-5.587, 13.48, 22.964], [-8.5, 13.938, 22.964], [-3.968, 15.769, 22.964], [-6.881, 16.227, 22.964], [-0.084, 7.53, 22.964], [1.534, 9.819, 22.964]]}, "work_of_adhesion_is_capped": "The calculated work to part is larger than the metal's own work of cohesion, so the work of adhesion is the latter. The work to part is the interface's, and a margin of under about 0.1 J/m² doesn't settle which would break first.", "notes_on_the_results": {"warnings": ["The first layer's atoms have moved sideways against one another by 0.8 Å in rms, so that layer has turned or rearranged under the rest of the film, and the results are for that structure. In PET-MAD this placing takes 2.34 J/m² to part, against a median of 2.34 for all 16.", "Relaxed from where they part, the two sides would give 2.95 J/m². The work to part is less, since a side lies lower when it's relaxed as it was first made."]}, "run_times": ["search of a film's placings with PET-MAD (100 atoms): 75 s on 16 vCPUs (AMD EPYC).", "r²SCAN+rVV10 relaxation of a slab, 5 runs (40 to 100 atoms): 37 to 337 s each on 16 vCPUs (AMD EPYC, Intel Xeon)."]}